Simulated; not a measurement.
{"material": "amorphous Ge₂₀Te₇₄Se₆", "nominal_atomic_percent": {"Ge": 20.0, "Se": 6.0, "Te": 74.0}, "how_its_cells_were_made": "A learned potential (a NEP) cooled 6 melts of about 100 atoms (starting temperature 1200 K) at 0.7 K/ps, under 0.3 GPa, and another, PET-MAD, annealed them. VASP, in r²SCAN+rVV10 without spin, then relaxed each glass's atoms and volume at 0 K. The melts were cooled under a load, which was chosen to bring six trial glasses near their measured densities. So fast a quench leaves more disorder than a real glass has, and the composition may really crystallise or unmix.", "cell": "Number 6 of 6. One cell's values scatter about the glass's.", "atoms_in_the_cell": {"Ge": 20, "Se": 6, "Te": 74}, "structure": {"method": "A learned potential's quench, last relaxed in r²SCAN+rVV10 by our DFT code.", "cubic_cell_side_angstrom": 15.259, "positions_angstrom": {"Ge": [[7.47, 0.7, 5.92], [6.37, 3.83, 13.44], [11.87, 2.89, 14.88], [5.89, 0.36, 2.51], [8.01, 5.49, 7.01], [10.4, 12.52, 8.33], [6.71, 0.73, 12.12], [12.91, 10.53, 5.44], [13.02, 2.45, 1.81], [8.36, 2.19, 9.14], [3.08, 0.03, 10.73], [7.55, 13.45, 15.17], [5.13, 3.44, 4.88], [3.41, 11.27, 9.46], [8.61, 6.33, 14.17], [15.17, 5.75, 10.88], [2.99, 3.85, 12.02], [1.75, 13.74, 6.8], [13.54, 14.71, 8.49], [4.11, 8.02, 3.31]], "Se": [[9.33, 1.73, 7.01], [5.44, 1.75, 6.58], [6.29, 0.24, 0.19], [3.29, 6.31, 1.81], [6.29, 8.32, 2.39], [7.12, 0.27, 9.71]], "Te": [[10.95, 9.62, 3.88], [13.81, 6.42, 4.75], [12.74, 14.39, 5.97], [6.93, 4.41, 9.13], [2.9, 4.71, 5.36], [0.54, 14.94, 11.44], [12.95, 1.04, 13.37], [12.98, 5.23, 9.58], [7.95, 8.04, 7.66], [3.91, 3.18, 14.32], [1.82, 13.15, 15.13], [5.3, 9.53, 9.47], [5.98, 6.59, 13.52], [7.74, 4.2, 0.55], [13.16, 7.03, 1.95], [9.19, 13.4, 2.06], [8.22, 1.06, 3.45], [3.63, 7.62, 14.91], [14.14, 2.95, 6.57], [9.85, 13.23, 5.88], [3.71, 2.42, 9.94], [0.18, 3.45, 1.98], [2.49, 11.45, 11.92], [9.46, 1.97, 0.09], [14.36, 12.6, 4.66], [0.01, 13.02, 9.53], [4.09, 7.17, 5.79], [8.62, 14.07, 12.87], [14.69, 5.42, 0.12], [0.16, 10.07, 11.21], [11.5, 14.65, 15.06], [13.83, 7.19, 7.77], [11.28, 11.39, 1.8], [11.91, 11.0, 11.27], [9.62, 4.71, 11.92], [7.3, 4.83, 4.58], [3.37, 11.64, 5.8], [2.55, 10.15, 3.06], [10.77, 5.58, 2.22], [3.85, 13.85, 8.62], [14.98, 1.62, 8.8], [7.1, 10.32, 3.74], [8.05, 11.65, 9.12], [11.66, 3.41, 3.81], [4.39, 2.46, 2.6], [11.2, 9.63, 14.55], [1.76, 6.01, 9.11], [11.64, 8.34, 11.84], [4.69, 13.33, 3.14], [10.58, 5.09, 6.84], [0.41, 3.7, 12.43], [15.07, 11.36, 0.43], [0.06, 1.36, 4.54], [13.14, 15.1, 2.06], [10.55, 2.42, 10.52], [11.31, 14.46, 9.85], [8.8, 8.09, 11.45], [8.67, 10.87, 11.8], [4.53, 14.33, 12.57], [15.1, 7.75, 12.64], [11.97, 5.06, 13.42], [2.52, 0.84, 5.65], [6.12, 9.82, 6.26], [12.4, 10.75, 8.11], [3.66, 6.24, 11.1], [7.05, 13.39, 6.28], [5.9, 10.57, 12.38], [9.36, 8.16, 0.78], [6.23, 11.24, 15.11], [1.72, 10.31, 7.7], [14.95, 8.91, 4.97], [2.26, 14.36, 2.3], [1.06, 8.92, 0.93], [11.01, 7.86, 7.35]]}}, "density": {"method": "The volume that VASP's r²SCAN+rVV10 gave after the learned potential's quench.", "known_error": "It was about 4% under the measured density in 32 chalcogenide glasses and films.", "g_per_cm3": 5.31}, "thermal_conductivity": {"method": "Calculated by the harmonic theory of Allen and Feldman, in r²SCAN+rVV10 without spin, by our plane-wave PAW DFT code. That relaxed the cell's atoms again at its volume, to 0.003 eV/Å, and found its force constants by perturbation theory, at 300 eV and Γ. They were interpolated to 4×4×4 wavevectors, with the long-ranged forces of the Born charges. A mode's diffusivity sums its couplings to the others by the heat flux, and we gave that sum's delta function a Gaussian's standard deviation of 0.27 meV, which is four spacings of the lower half of the modes. The modes have Bose–Einstein statistics, and the structure is frozen at every temperature. Anharmonicity, the long free paths of sound waves, any electrons' heat and a film's interfaces are left out.", "known_error": "It usually reads low, and it failed its check on changes. For about 35 chalcogenide glasses and films at room temperature, it gave a median of about 0.75 of the measured value, and 0.6 to 1.15 for eight in ten. Most bulk selenides read about 0.7, as did Ge₂Sb₂Te₅, the best-measured film, while one laboratory's films and two Te-rich glasses mostly read high. It followed the changes among bulk Ge–Ga–Se glasses, but among like tellurides it did worse than assuming none. Other temperatures are unchecked, and many such glasses soften or crystallise below 600 K.", "cautions": ["Some of these results are doubtful; see the notes after them."], "at_300_k_w_per_m_k": 0.129, "along_x_y_and_z_at_300_k_w_per_m_k": [0.116, 0.126, 0.145], "by_temperature_w_per_m_k": {"100 K": 0.123, "150 K": 0.126, "200 K": 0.128, "250 K": 0.129, "300 K": 0.129, "400 K": 0.129, "500 K": 0.13, "600 K": 0.13}, "notes_on_the_results": {"cautions": ["In this cell, some interpolated modes away from Γ are imaginary, and are left out."]}}, "dielectric_response": {"method": "Perturbation theory in r²SCAN+rVV10 by our DFT code, on one shifted k-point, with the ions' part from the harmonic modes at Γ. One soft mode can dominate that part in a cell.", "known_error": "These weren't checked against measurements, and defect levels in a quenched cell's gap can inflate them. In 99 chalcogenide cells the electronic constant was a median 6% above that of a method in VASP, and the static one 9%. In this cell, the program warned that the k-points may be too few for this response.", "electronic_dielectric_constant": 15.6, "static_dielectric_constant": 30.6, "mean_born_charges_e": {"Ge": 2.14, "Se": -1.69, "Te": -0.44}}, "run_times": ["r²SCAN+rVV10 relaxation, perturbation theory with a field and Allen–Feldman sums in our DFT code (100 atoms): 3,546 s on 16 vCPUs (AMD EPYC)."]}